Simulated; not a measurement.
{"material": "Hf(0001) on CaF₂(111) (fluorite structure)", "family": "metal films on oxides and halides", "design": {"metal": "Hf(0001)", "substrate": "CaF2(111)"}, "interface": "Hf(0001) on CaF₂(111) (fluorite structure)", "metal_structure": "hcp", "model": "A clean film on a clean face, at 0 K. It is strained to a common cell with at least six of its atoms to a layer, and never to a smaller one or a multiple of that, even where the two lattices match, so it usually meets the face at many different sites. The work of adhesion is the work to part them, or twice the metal's surface energy if that is less. The contact angle follows from it by the Young–Dupré equation.", "method": "r²SCAN+rVV10 with PAW at 450 eV, in the DFT code. The learned potential PET-MAD searched for the face's reconstruction and the film's placing, and DFT relaxed the lowest that it found, with the ceramic's lower half held and the film's outer layers rigid. There is no dipole correction. Each material's crystal and surface energy, and an insulator's band edges, were calculated once beforehand, and aren't among this design's timed runs.", "check_against_measurements": {"summary": "The work of adhesion was compared with published wetting, mostly read at second hand (Harding 1970, Ogino 1973, Li 1992, Gladkikh 2015, and others). Nearly all is of liquid drops, whose works were divided by 0.78, the median ratio of the liquids' measured tensions to the calculated surface energies. On 46 pairs, changes were 0.73 J/m² off, against 0.84 for predicting none, but changes of substrate alone were no better than predicting none, and Fe, Co and Ni on silica came out about 1 J/m² too low. So the least change is supported only for a change of metal. A single contact angle, fitted to all pairs, does better, at 0.60. Pairs that reacted in the laboratory were left out, though some are allowed here, such as Ti on MgO. The angle was not scored, and the height and the barrier are unchecked. Three pairs that were found later, on Y₂O₃ and BaTiO₃, were missed by 0.4 to 0.6 J/m², and leave those figures nearly as they are. Only 16 of the listed crystals were compared, so the rest are unchecked, as are films of Sb, Bi and compounds.", "properties": {"work of adhesion": {"bar": "missed, with an error in a change of 0.73 J/m² where at most 0.45 was allowed, and 73% of signs right where 80% were needed", "least_change_taken_as_resolved": "0.8 J/m²"}}, "failed": {"a work of adhesion's change between two substrates": "an error in a change of 0.68 J/m², against a bar of 0.45 and 0.60 for predicting no change"}}, "caution": "Some of these results are doubtful; see the notes after them.", "work_of_adhesion_J_per_m2": 0.69, "work_to_part_J_per_m2": 0.69, "work_to_part_before_sides_relax_J_per_m2": 1.74, "work_to_part_by_PET_MAD_J_per_m2": 0.78, "given_back_as_sides_relax_J_per_m2": {"film": 0.21, "ceramic": 0.84}, "contact_angle_degrees": 133, "metal_surface_energy_J_per_m2": 2.17, "ceramic_surface_energy_mean_of_both_faces_J_per_m2": 0.6, "first_layer_above_highest_ceramic_atom_angstrom": 2.16, "first_layer_to_nearest_ceramic_atom": {"Hf–F": {"least_angstrom": 2.08, "mean_angstrom": 2.86, "film_atoms": 13, "film_atoms_near_the_least": 7, "near_means_within_angstrom": 0.35}, "Hf–Ca": {"least_angstrom": 3.55, "mean_angstrom": 3.7, "film_atoms": 13, "film_atoms_near_the_least": 13, "near_means_within_angstrom": 0.35}}, "in_the_top_angstrom_of_a_cell_of_the_bare_face": "1 F and 1 Ca", "area_angstrom2": 114.3, "film_principal_strains": [0.0002, 0.0002], "angle_as_laid_between_film_shortest_in_plane_bond_and_face_shortest_repeat_degrees": 13.9, "k_mesh": [3, 3, 1], "electron_barrier_with_HSE06_edges_eV": 2.79, "ceramic_HSE06_gap_on_its_mesh_eV": 9.53, "barrier_range_over_the_middle_atoms_eV": 0.39, "barrier_definition": "The bulk's HSE06 conduction edge, lined up on the electrostatic potential at the slab's middle atoms, less the slab's r²SCAN+rVV10 Fermi level. The range is the span of those atoms' line-ups. That span is between single sites of a thin, relaxed slab, and isn't the mean's error. In 173 test designs the innermost atoms alone moved the mean by at most about 0.25 eV.", "bulk_HSE06_and_r2SCAN_edges_seconds_on_16_CPUs": 4, "structure_relaxed_by_PET_MAD": {"cell_angstrom": [[11.489, 0.0, 0.0], [5.745, 9.95, 0.0], [0.0, 0.0, 29.211]], "elements": ["F", "F", "F", "F", "F", "F", "F", "F", "F", "Ca", "Ca", "Ca", "Ca", "Ca", "Ca", "Ca", "Ca", "Ca", "F", "F", "F", "F", "F", "F", "F", "F", "F", "F", "F", "F", "F", "F", "F", "F", "F", "F", "Ca", "Ca", "Ca", "Ca", "Ca", "Ca", "Ca", "Ca", "Ca", "F", "F", "F", "F", "F", "F", "F", "F", "F", "F", "F", "F", "F", "F", "F", "F", "F", "F", "Ca", "Ca", "Ca", "Ca", "Ca", "Ca", "Ca", "Ca", "Ca", "F", "F", "F", "F", "F", "F", "F", "F", "F", "Hf", "Hf", "Hf", "Hf", "Hf", "Hf", "Hf", "Hf", "Hf", "Hf", "Hf", "Hf", "Hf", "Hf", "Hf", "Hf", "Hf", "Hf", "Hf", "Hf", "Hf", "Hf", "Hf", "Hf", "Hf", "Hf", "Hf", "Hf", "Hf", "Hf", "Hf", "Hf", "Hf", "Hf", "Hf", "Hf", "Hf", "Hf", "Hf", "Hf", "Hf", "Hf", "Hf", "Hf", "Hf", "Hf", "Hf", "Hf", "Hf", "Hf", "Hf", "Hf"], "positions_angstrom": [[3.834, 2.212, 5.5], [5.749, 5.528, 5.5], [7.664, 8.845, 5.5], [7.664, 2.212, 5.5], [9.579, 5.528, 5.5], [11.494, 8.845, 5.5], [11.494, 2.212, 5.5], [13.409, 5.528, 5.5], [15.324, 8.845, 5.5], [1.916, 1.104, 6.313], [3.831, 4.42, 6.313], [5.746, 7.737, 6.313], [5.746, 1.104, 6.313], [7.661, 4.42, 6.313], [9.576, 7.737, 6.313], [9.576, 1.104, 6.313], [11.491, 4.42, 6.313], [13.406, 7.737, 6.313], [5.747, 9.95, 7.116], [1.917, 3.316, 7.116], [3.832, 6.633, 7.116], [9.577, 9.95, 7.116], [5.747, 3.316, 7.116], [7.662, 6.633, 7.116], [13.407, 9.95, 7.116], [9.577, 3.316, 7.116], [11.492, 6.633, 7.116], [1.916, 1.105, 8.659], [3.83, 4.422, 8.659], [5.745, 7.739, 8.659], [5.745, 1.105, 8.659], [7.66, 4.422, 8.659], [9.575, 7.739, 8.659], [9.575, 1.105, 8.659], [11.49, 4.422, 8.659], [13.405, 7.739, 8.659], [0.0, 0.0, 9.454], [1.915, 3.317, 9.454], [3.83, 6.633, 9.454], [3.83, 0.0, 9.454], [5.745, 3.317, 9.454], [7.66, 6.633, 9.454], [7.66, 0.0, 9.454], [9.574, 3.317, 9.454], [11.489, 6.633, 9.454], [3.814, 2.284, 10.388], [5.7, 5.479, 10.377], [7.628, 8.806, 10.29], [7.722, 2.27, 10.38], [9.611, 5.523, 10.277], [11.476, 8.889, 10.255], [11.509, 2.134, 10.377], [13.463, 5.498, 10.373], [15.248, 8.875, 10.377], [17.21, 9.757, 12.002], [13.24, 3.296, 12.09], [15.335, 6.774, 12.043], [9.448, 9.948, 11.8], [5.846, 3.172, 12.08], [7.723, 6.546, 11.832], [13.251, 10.076, 11.991], [9.777, 3.403, 12.001], [11.55, 6.742, 11.789], [3.729, 2.252, 12.698], [5.747, 5.408, 12.662], [7.664, 8.697, 12.587], [7.826, 2.319, 12.745], [9.698, 5.625, 12.538], [11.358, 8.92, 12.493], [11.504, 2.019, 12.746], [13.482, 5.578, 12.685], [15.168, 8.91, 12.755], [1.855, 0.752, 13.674], [3.834, 4.427, 13.228], [6.1, 7.369, 13.692], [5.078, 0.778, 13.802], [8.022, 4.555, 13.652], [9.653, 7.757, 13.599], [9.578, 1.102, 13.421], [11.557, 5.155, 13.794], [13.036, 8.023, 13.701], [11.709, 5.351, 15.916], [14.899, 6.2, 16.285], [15.804, 9.299, 16.331], [16.575, 12.438, 16.33], [17.907, 7.207, 15.816], [18.879, 10.207, 15.854], [19.686, 13.163, 16.278], [20.89, 7.733, 15.912], [22.036, 10.848, 15.912], [22.748, 13.813, 16.275], [24.364, 8.414, 15.871], [24.947, 11.532, 16.334], [19.922, 4.672, 15.831], [17.93, 13.678, 18.666], [15.277, 4.432, 18.694], [16.196, 7.468, 18.667], [17.093, 10.594, 18.64], [18.375, 5.241, 18.572], [19.237, 8.297, 18.533], [20.158, 11.29, 18.581], [21.423, 5.95, 18.501], [22.369, 8.993, 18.467], [23.182, 12.06, 18.672], [13.032, 6.727, 18.573], [13.942, 9.744, 18.634], [26.273, 12.896, 18.63], [11.739, 5.458, 21.197], [14.832, 6.224, 21.197], [15.716, 9.286, 21.197], [16.6, 12.347, 21.197], [17.925, 6.989, 21.197], [18.809, 10.051, 21.197], [19.693, 13.112, 21.197], [21.019, 7.755, 21.197], [21.902, 10.816, 21.197], [22.786, 13.878, 21.197], [24.112, 8.52, 21.197], [24.996, 11.582, 21.197], [20.135, 4.693, 21.197], [17.925, 13.623, 23.711], [15.274, 4.438, 23.711], [16.158, 7.5, 23.711], [17.042, 10.561, 23.711], [18.367, 5.204, 23.711], [19.251, 8.265, 23.711], [20.135, 11.327, 23.711], [21.461, 5.969, 23.711], [22.344, 9.03, 23.711], [23.228, 12.092, 23.711], [13.064, 6.734, 23.711], [13.948, 9.796, 23.711], [26.322, 12.857, 23.711]]}, "structure_relaxed_by_DFT": {"cell_angstrom": [[11.489, 0.0, 0.0], [5.745, 9.95, 0.0], [0.0, 0.0, 29.211]], "elements": ["F", "F", "F", "F", "F", "F", "F", "F", "F", "Ca", "Ca", "Ca", "Ca", "Ca", "Ca", "Ca", "Ca", "Ca", "F", "F", "F", "F", "F", "F", "F", "F", "F", "F", "F", "F", "F", "F", "F", "F", "F", "F", "Ca", "Ca", "Ca", "Ca", "Ca", "Ca", "Ca", "Ca", "Ca", "F", "F", "F", "F", "F", "F", "F", "F", "F", "F", "F", "F", "F", "F", "F", "F", "F", "F", "Ca", "Ca", "Ca", "Ca", "Ca", "Ca", "Ca", "Ca", "Ca", "F", "F", "F", "F", "F", "F", "F", "F", "F", "Hf", "Hf", "Hf", "Hf", "Hf", "Hf", "Hf", "Hf", "Hf", "Hf", "Hf", "Hf", "Hf", "Hf", "Hf", "Hf", "Hf", "Hf", "Hf", "Hf", "Hf", "Hf", "Hf", "Hf", "Hf", "Hf", "Hf", "Hf", "Hf", "Hf", "Hf", "Hf", "Hf", "Hf", "Hf", "Hf", "Hf", "Hf", "Hf", "Hf", "Hf", "Hf", "Hf", "Hf", "Hf", "Hf", "Hf", "Hf", "Hf", "Hf", "Hf", "Hf"], "positions_angstrom": [[3.834, 2.212, 5.5], [5.749, 5.528, 5.5], [7.664, 8.845, 5.5], [7.664, 2.212, 5.5], [9.579, 5.528, 5.5], [11.494, 8.845, 5.5], [11.494, 2.212, 5.5], [13.409, 5.528, 5.5], [15.324, 8.845, 5.5], [1.916, 1.104, 6.313], [3.831, 4.42, 6.313], [5.746, 7.737, 6.313], [5.746, 1.104, 6.313], [7.661, 4.42, 6.313], [9.576, 7.737, 6.313], [9.576, 1.104, 6.313], [11.491, 4.42, 6.313], [13.406, 7.737, 6.313], [5.747, 9.95, 7.116], [1.917, 3.316, 7.116], [3.832, 6.633, 7.116], [9.577, 9.95, 7.116], [5.747, 3.316, 7.116], [7.662, 6.633, 7.116], [13.407, 9.95, 7.116], [9.577, 3.316, 7.116], [11.492, 6.633, 7.116], [1.916, 1.105, 8.659], [3.83, 4.422, 8.659], [5.745, 7.739, 8.659], [5.745, 1.105, 8.659], [7.66, 4.422, 8.659], [9.575, 7.739, 8.659], [9.575, 1.105, 8.659], [11.49, 4.422, 8.659], [13.405, 7.739, 8.659], [0.0, 0.0, 9.454], [1.915, 3.317, 9.454], [3.83, 6.633, 9.454], [3.83, 0.0, 9.454], [5.745, 3.317, 9.454], [7.66, 6.633, 9.454], [7.66, 0.0, 9.454], [9.574, 3.317, 9.454], [11.489, 6.633, 9.454], [3.814, 2.216, 10.275], [5.748, 5.516, 10.289], [7.666, 8.806, 10.21], [7.696, 2.271, 10.253], [9.595, 5.548, 10.202], [11.457, 8.868, 10.189], [11.523, 2.158, 10.242], [13.408, 5.523, 10.263], [15.267, 8.846, 10.244], [17.335, 9.677, 11.884], [13.136, 3.264, 11.981], [15.255, 6.882, 11.968], [9.449, 9.927, 11.733], [5.928, 3.114, 11.977], [7.744, 6.578, 11.759], [13.128, 10.002, 11.904], [9.816, 3.547, 11.912], [11.534, 6.748, 11.705], [3.726, 2.278, 12.584], [5.719, 5.383, 12.589], [7.696, 8.707, 12.567], [7.88, 2.298, 12.633], [9.682, 5.657, 12.49], [11.333, 8.894, 12.468], [11.463, 1.976, 12.619], [13.478, 5.546, 12.587], [15.188, 8.976, 12.633], [1.901, 0.83, 13.604], [3.822, 4.413, 12.089], [6.124, 7.358, 13.59], [4.992, 0.747, 13.736], [7.947, 4.625, 13.571], [9.664, 7.737, 13.603], [9.578, 1.103, 12.002], [11.52, 5.402, 13.784], [12.925, 7.938, 13.742], [11.751, 5.366, 15.856], [14.905, 6.215, 16.117], [15.794, 9.4, 16.145], [16.491, 12.479, 16.151], [17.863, 7.26, 15.688], [18.784, 10.259, 15.736], [19.692, 13.227, 16.118], [20.789, 7.834, 15.869], [21.98, 10.902, 15.804], [22.69, 13.866, 16.146], [24.4, 8.537, 15.807], [24.959, 11.556, 16.147], [19.863, 4.631, 15.711], [17.898, 13.723, 18.463], [15.238, 4.485, 18.508], [16.172, 7.517, 18.451], [17.086, 10.663, 18.439], [18.357, 5.34, 18.352], [19.162, 8.369, 18.366], [20.138, 11.306, 18.364], [21.398, 5.973, 18.268], [22.375, 9.046, 18.234], [23.159, 12.088, 18.466], [13.012, 6.783, 18.362], [13.938, 9.802, 18.452], [26.204, 12.968, 18.431], [11.706, 5.514, 21.006], [14.799, 6.279, 21.006], [15.683, 9.341, 21.006], [16.567, 12.402, 21.006], [17.893, 7.044, 21.006], [18.776, 10.106, 21.006], [19.66, 13.168, 21.006], [20.986, 7.81, 21.006], [21.87, 10.871, 21.006], [22.754, 13.933, 21.006], [24.079, 8.575, 21.006], [24.963, 11.637, 21.006], [20.102, 4.748, 21.006], [17.893, 13.678, 23.519], [15.241, 4.493, 23.519], [16.125, 7.555, 23.519], [17.009, 10.616, 23.519], [18.334, 5.259, 23.519], [19.218, 8.32, 23.519], [20.102, 11.382, 23.519], [21.428, 6.024, 23.519], [22.312, 9.086, 23.519], [23.195, 12.147, 23.519], [13.032, 6.789, 23.519], [13.916, 9.851, 23.519], [26.289, 12.912, 23.519]]}, "notes_on_the_results": {"warnings": ["The ceramic's top, from which the height is taken, is at its highest F, and 0.40 Å above the bare face's. Of the atoms in its outer 1 Å, 7 of 9 F have risen by 0.20 to 0.40 Å, 2 of 9 F have sunk by 1.29 to 1.37 Å and 1 of 9 Ca has sunk by 0.11 Å. The rest have kept their heights within 0.1 Å."]}, "run_times": ["search of a film's placings with PET-MAD (133 atoms): 120 s on 16 vCPUs (Intel Xeon).", "r²SCAN+rVV10 relaxation of a slab, 5 runs (52 to 133 atoms): 58 to 3,122 s each on 16 vCPUs (AMD EPYC, Intel Xeon).", "r²SCAN+rVV10 levels of a slab (133 atoms): 244 s on 16 vCPUs (AMD EPYC)."]}